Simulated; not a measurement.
{"formula": "SrSi2B2O8", "space_group": "Pnma", "property": "band gap", "method": {"name": "HSE06, without phonons or spin–orbit coupling, but for the values that name the coupling", "program": "dft"}, "notes": ["Coordinates of k are in the reciprocal axes of the conventional cell."], "structure": {"cell": {"a": 8.154, "b": 7.93, "c": 8.94}, "sites": [["Sr", "4c", 0.1127, 0.25, 0.0786], ["Si", "8d", 0.0611, 0.059, 0.6914], ["B", "8d", 0.235, 0.0819, 0.4158], ["O", "4c", 0.3048, 0.25, 0.4124], ["O", "4c", 0.4924, 0.25, 0.8268], ["O", "8d", 0.0895, 0.0726, 0.3213], ["O", "8d", 0.1344, 0.0359, 0.8594], ["O", "8d", 0.2007, 0.0176, 0.568]], "relaxed_in": "r²SCAN", "starting_structure": "a measured one from the Crystallography Open Database"}, "values": {"band_gap_eV": 7.46, "gap_type": "direct", "valence_top_at": "Γ", "conduction_bottom_at": "Γ", "least_direct_gap_eV": 7.46, "band_gap_with_spin_orbit_eV": 7.46}, "ground_state": {"method": "r²SCAN", "program": "dft", "energy_above_hull_meV_per_atom": 0, "band_gap_eV": 6.27, "magnetic_order": "none"}, "notes_on_the_results": {"notes": ["The valence bands are as high at the zone-boundary point k = (0, 0, 0.5), to within 0.01 eV.", "Spin–orbit coupling doesn't change the gap in r²SCAN on this structure, and so is taken not to change HSE06's."], "on_the_method": {"known_error": "In our tests on 19 crystals other than halides to which it gave over 6 eV, HSE06 missed the measured gap, mostly an edge of absorption, by 0.65 eV on average, and was usually too narrow."}}, "run_times": {"this_property": ["HSE06 single point with band energies (52 atoms, 3×3×3 k-mesh, bands at 1 k-point): 47 s on 32 vCPUs (AMD EPYC).", "r²SCAN+SOC single point with band energies (52 atoms, 3×3×3 k-mesh, with a search for the band edges over many further k-points): 49 s on 16 vCPUs (AMD EPYC).", "Together these used 38 vCPU-minutes.", "Of these, the runs added for a study of the band edges with spin–orbit coupling (methods run: r²SCAN+SOC) used 13 vCPU-minutes.", "A calculation may also rest on runs that weren't added for it."]}}